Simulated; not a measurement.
{"material": "amorphous Zr₇₆Si₂₄ oxynitride with 32% N", "nominal_atomic_percent": {"N": 20.25, "O": 43.04, "Si": 8.81, "Zr": 27.9}, "how_its_cells_were_made": "The learned potential PET-MAD-S 1.6 cooled 6 melts of about 98 atoms (starting temperature 3800 to 4400 K) at 83 to 260 K/ps, with its pressure corrected to DFT's, to 45% of their starting temperature, and then to 300 K in a few ps. VASP, in r²SCAN+rVV10 without spin, then relaxed each glass's atoms and volume at 0 K. Springs kept the hot anions from pairing. So fast a quench leaves more disorder than a real glass has, and the composition may really crystallise or unmix.", "cell": "Number 5 of 6. One cell's values scatter about the glass's.", "atoms_in_the_cell": {"N": 20, "O": 42, "Si": 9, "Zr": 27}, "structure": {"method": "A learned potential's quench, last relaxed in r²SCAN+rVV10 by our DFT code.", "cubic_cell_side_angstrom": 10.647, "positions_angstrom": {"N": [[4.09, 9.34, 5.69], [10.01, 9.88, 0.79], [7.97, 6.02, 8.09], [4.6, 1.22, 5.92], [0.4, 4.07, 6.22], [5.2, 4.05, 5.02], [0.92, 7.11, 4.52], [2.11, 9.65, 0.02], [10.17, 7.09, 9.55], [5.78, 7.88, 8.49], [3.56, 6.71, 5.31], [9.19, 1.58, 10.51], [2.78, 1.27, 8.76], [1.91, 1.88, 5.98], [5.35, 3.19, 7.92], [8.88, 8.65, 7.29], [10.6, 4.21, 8.91], [5.19, 9.48, 0.92], [9.42, 6.72, 3.02], [10.61, 1.5, 8.18]], "O": [[8.12, 4.26, 5.39], [8.26, 0.53, 8.12], [3.81, 7.85, 3.1], [6.12, 10.51, 3.9], [3.9, 1.03, 0.55], [6.22, 2.14, 0.49], [2.99, 3.94, 9.33], [8.14, 2.94, 8.11], [8.26, 4.18, 0.8], [4.13, 1.45, 3.05], [2.4, 4.65, 4.08], [7.66, 0.05, 1.96], [5.61, 0.4, 8.81], [9.2, 9.67, 4.73], [4.35, 3.71, 0.82], [3.15, 4.17, 6.65], [5.79, 5.62, 9.87], [1.12, 1.92, 0.72], [2.13, 9.76, 2.87], [5.3, 5.75, 7.23], [0.13, 5.08, 0.82], [7.53, 7.25, 4.66], [10.15, 6.48, 6.8], [1.8, 6.13, 9.94], [6.6, 10.19, 6.4], [0.47, 9.58, 8.48], [3.78, 7.56, 10.44], [2.66, 5.94, 1.86], [7.13, 2.05, 5.32], [1.26, 9.75, 5.93], [1.77, 2.12, 3.42], [9.51, 1.48, 2.51], [6.91, 5.12, 3.27], [7.38, 7.44, 1.87], [0.72, 7.57, 1.48], [7.75, 8.48, 10.18], [6.82, 2.73, 3.05], [5.2, 5.98, 1.6], [10.44, 3.94, 3.08], [9.63, 1.36, 5.41], [2.29, 6.95, 7.54], [3.21, 9.17, 8.19]], "Si": [[0.27, 5.53, 9.88], [9.25, 7.17, 8.07], [5.34, 10.42, 5.35], [9.07, 1.81, 8.84], [9.03, 0.51, 1.2], [6.35, 6.24, 8.45], [7.75, 6.54, 3.22], [4.79, 4.24, 6.72], [6.85, 3.62, 4.51]], "Zr": [[4.18, 7.69, 7.02], [0.66, 0.43, 9.96], [7.23, 9.36, 8.37], [8.12, 0.65, 4.07], [9.4, 7.98, 0.93], [0.29, 2.69, 4.73], [9.17, 4.47, 7.14], [9.97, 3.23, 1.16], [4.37, 2.49, 9.7], [1.56, 3.06, 7.94], [3.44, 2.57, 4.71], [5.65, 0.69, 1.83], [4.06, 5.82, 3.56], [6.46, 1.64, 7.25], [2.39, 0.93, 2.0], [2.9, 0.32, 6.88], [10.15, 10.41, 6.79], [0.66, 5.81, 2.79], [5.95, 7.65, 0.42], [2.63, 8.19, 1.5], [1.72, 5.75, 5.95], [6.42, 4.01, 1.39], [9.49, 7.7, 5.04], [4.06, 10.03, 9.89], [3.62, 5.42, 0.06], [1.64, 8.09, 9.16], [2.45, 8.6, 4.57]]}}, "density": {"method": "The volume that VASP's r²SCAN+rVV10 gave after the learned potential's quench.", "known_error": "It was 4% from the measured density (root mean square) in 45 oxide glasses and dense films.", "g_per_cm3": 5.05}, "thermal_conductivity": {"method": "Calculated by the harmonic theory of Allen and Feldman, in r²SCAN+rVV10 without spin, by our plane-wave PAW DFT code. That relaxed the cell's atoms again at its volume, to 0.003 eV/Å, and found its force constants by perturbation theory, at 500 eV and Γ. They were interpolated to 4×4×4 wavevectors, with the long-ranged forces of the Born charges. A mode's diffusivity sums its couplings to the others by the heat flux, and we gave that sum's delta function a Gaussian's standard deviation of 1.3 meV, which is four spacings of the lower half of the modes. The modes have Bose–Einstein statistics, and the structure is frozen at every temperature. Anharmonicity, the long free paths of sound waves, any electrons' heat and a film's interfaces are left out.", "known_error": "It usually reads low, and it failed its check on films. For about 55 bulk oxide glasses at room temperature, it gave a median 0.8 of the measured value, and 0.65 to 1.1 for eight in ten. About a quarter of those were measured as diffusivities, which we multiplied by our own heat capacities. For 19 oxide and nitride films the median was 0.8 too, but that range was 0.5 to 1.6, and it predicted the changes between one laboratory's films no better than assuming none. In–Zn and In–Ga–Zn oxides read 0.45 to 0.75, and no oxide of Hf or Zr could be checked. Other temperatures are nearly unchecked, and the cold values can be much lower still, as Si₃N₄'s was at 100 K.", "at_300_k_w_per_m_k": 1.02, "along_x_y_and_z_at_300_k_w_per_m_k": [0.983, 1.01, 1.05], "by_temperature_w_per_m_k": {"100 K": 0.479, "150 K": 0.685, "200 K": 0.834, "250 K": 0.94, "300 K": 1.02, "400 K": 1.11, "500 K": 1.16, "600 K": 1.2}}, "dielectric_response": {"method": "Perturbation theory in r²SCAN+rVV10 by our DFT code, on a shifted 2×2×2 mesh, with the ions' part from the harmonic modes at Γ. One soft mode can dominate that part in a cell.", "known_error": "These weren't themselves checked against measurements. In 356 oxide cells both constants were a median 2% above those of a method in VASP, whose static constant erred by about 25% against measured oxides. That one was 1.6 to 1.8 times too high for five of nine films with much La or Zr, and only 0.4 to 0.6 of the four highest measured constants, those of Nb₂O₅, SrTa₂O₆, LaLuO₃ and a bismuth borate.", "electronic_dielectric_constant": 5.18, "static_dielectric_constant": 20.9, "mean_born_charges_e": {"N": -2.98, "O": -2.52, "Si": 3.52, "Zr": 4.96}}, "notes_on_the_results": {"remarks": ["1 of the 6 melts showed Bragg peaks at first, and ended amorphous only when cooled again, faster."]}, "run_times": ["r²SCAN+rVV10 relaxation, perturbation theory with a field and Allen–Feldman sums in our DFT code (98 atoms): 503 s on 16 vCPUs (AMD EPYC)."]}